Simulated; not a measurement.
{"formula": "Y3SeO7", "space_group": "C222_1", "property": "band gap", "method": {"name": "HSE06, without phonons or spin–orbit coupling", "program": "dft", "known_error": "In our tests HSE06 closed several narrow gaps, of up to 0.3 eV, and an optical one of 0.75 eV. A zero can also be false where the real crystal has a lower symmetry."}, "notes": ["The calculation keeps the crystal's symmetry, so it could miss a gap that needs orbitals or charges to order, or atoms to pair."], "structure": {"cell": {"a": 7.458, "b": 10.37, "c": 7.379}, "sites": [["Y", "4a", 0.0365, 0, 0], ["Y", "8c", 0.235, 0.2668, 0.7547], ["Se", "4a", 0.5087, 0, 0], ["O", "4b", 0, 0.1301, 0.25], ["O", "4b", 0, 0.5545, 0.25], ["O", "4b", 0, 0.8608, 0.25], ["O", "8c", 0.1772, 0.3777, 0.0316], ["O", "8c", 0.2027, 0.3735, 0.4788]], "relaxed_in": "r²SCAN", "starting_structure": "a calculated one from the Alexandria database"}, "values": {"band_gap_eV": 0.0}, "ground_state": {"method": "r²SCAN", "program": "dft", "energy_above_hull_meV_per_atom": 118, "band_gap_eV": 0.0, "magnetic_order": "none"}, "notes_on_the_results": {"notes": ["The remaining notes are on the crystal's structure and ground state.", "The ground state's Fermi level lies about 0.7 eV above a gap of about 0.9 eV, with 2 electrons between them for every 22 atoms, and about 1.1 eV below a gap of about 1.9 eV, with 2 holes between them for every 22 atoms."]}, "run_times": {"this_property": ["HSE06 single point with band energies (22 atoms, 64 k-points, bands at 3 k-points): 61 s on 16 vCPUs (AMD EPYC)."]}}